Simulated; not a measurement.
{"material": "CuZn(110) on Ni₂Si(100) (Co₂Si structure)", "family": "metal films on silicides and a germanide", "design": {"metal": "CuZn(110)", "substrate": "Ni2Si(100)"}, "interface": "CuZn(110) on Ni₂Si(100) (Co₂Si structure)", "metal_structure": "caesium chloride", "model": "A clean film on a clean face, at 0 K. It is strained to a common cell with at least six of its atoms to a layer, and never to a smaller one or a multiple of that, even where the two lattices match, so it usually meets the face at many different sites. The work of adhesion is the work to part them, or twice the metal's surface energy if that is less. The contact angle follows from it by the Young–Dupré equation.", "method": "r²SCAN+rVV10 with PAW at 450 eV, in the DFT code. The learned potential PET-MAD searched for the face's reconstruction and the film's placing, and DFT relaxed the lowest that it found, with the ceramic's lower half held and the film's outer layers rigid. There is no dipole correction. Each material's crystal and surface energy, and an insulator's band edges, were calculated once beforehand, and aren't among this design's timed runs.", "check_against_measurements": {"summary": "No measurement of wetting was found for these crystals, so the values are unchecked. On insulating oxides and halides, the same method's changes were 0.73 J/m² off, against 0.84 for predicting none.", "properties": {}}, "warnings": ["The film is perfectly ordered, and none of its elements is let gather at a face. Its contact angle is only formal."], "caution": "Some of these results are doubtful; see the notes after them.", "work_of_adhesion_J_per_m2": 3.07, "work_to_part_J_per_m2": 3.07, "work_to_part_before_sides_relax_J_per_m2": 3.53, "work_to_part_by_PET_MAD_J_per_m2": 2.57, "given_back_as_sides_relax_J_per_m2": {"film": 0.3, "ceramic": 0.16}, "contact_angle_degrees": 26, "metal_surface_energy_J_per_m2": 1.61, "ceramic_surface_energy_mean_of_both_faces_J_per_m2": 2.29, "first_layer_above_highest_ceramic_atom_angstrom": 1.66, "first_layer_to_nearest_ceramic_atom": {"Cu–Ni": {"least_angstrom": 2.34, "mean_angstrom": 2.45, "film_atoms": 9, "film_atoms_near_the_least": 9, "near_means_within_angstrom": 0.35}, "Cu–Si": {"least_angstrom": 2.42, "mean_angstrom": 2.61, "film_atoms": 9, "film_atoms_near_the_least": 8, "near_means_within_angstrom": 0.35}, "Zn–Ni": {"least_angstrom": 2.31, "mean_angstrom": 2.44, "film_atoms": 9, "film_atoms_near_the_least": 9, "near_means_within_angstrom": 0.35}, "Zn–Si": {"least_angstrom": 2.59, "mean_angstrom": 2.72, "film_atoms": 9, "film_atoms_near_the_least": 9, "near_means_within_angstrom": 0.35}}, "in_the_top_angstrom_of_a_cell_of_the_bare_face": "2 Ni and 2 Si", "area_angstrom2": 103.4, "film_principal_strains": [-0.0172, -0.0218], "angle_as_laid_between_film_shortest_in_plane_bond_and_face_shortest_repeat_degrees": 0.0, "k_mesh": [4, 2, 1], "crystals": ["Ni₂Si is indexed in Pnma, with a = 4.908 Å, b = 3.693 Å, c = 6.997 Å, as DFT relaxed it. It started from the Crystallography Open Database's entry 2310985, which PET-MAD relaxed first.", "CuZn is indexed in Pm-3m, with a = 2.906 Å, as DFT relaxed it. It started from the Crystallography Open Database's entry 9008814, which PET-MAD relaxed first."], "structure_relaxed_by_PET_MAD": {"cell_angstrom": [[0.0, 6.997, 0.0], [-14.773, 0.0, 0.0], [0.0, 0.0, 28.049]], "elements": ["Ni", "Ni", "Ni", "Ni", "Ni", "Ni", "Ni", "Ni", "Si", "Si", "Si", "Si", "Si", "Si", "Si", "Si", "Ni", "Ni", "Ni", "Ni", "Ni", "Ni", "Ni", "Ni", "Ni", "Ni", "Ni", "Ni", "Ni", "Ni", "Ni", "Ni", "Si", "Si", "Si", "Si", "Si", "Si", "Si", "Si", "Ni", "Ni", "Ni", "Ni", "Ni", "Ni", "Ni", "Ni", "Ni", "Ni", "Ni", "Ni", "Ni", "Ni", "Ni", "Ni", "Si", "Si", "Si", "Si", "Si", "Si", "Si", "Si", "Ni", "Ni", "Ni", "Ni", "Ni", "Ni", "Ni", "Ni", "Ni", "Ni", "Ni", "Ni", "Ni", "Ni", "Ni", "Ni", "Si", "Si", "Si", "Si", "Si", "Si", "Si", "Si", "Ni", "Ni", "Ni", "Ni", "Ni", "Ni", "Ni", "Ni", "Zn", "Zn", "Zn", "Zn", "Zn", "Zn", "Zn", "Zn", "Zn", "Cu", "Cu", "Cu", "Cu", "Cu", "Cu", "Cu", "Cu", "Cu", "Zn", "Zn", "Zn", "Zn", "Zn", "Zn", "Zn", "Zn", "Zn", "Cu", "Cu", "Cu", "Cu", "Cu", "Cu", "Cu", "Cu", "Cu", "Zn", "Zn", "Zn", "Zn", "Zn", "Zn", "Zn", "Zn", "Zn", "Cu", "Cu", "Cu", "Cu", "Cu", "Cu", "Cu", "Cu", "Cu", "Zn", "Zn", "Zn", "Zn", "Zn", "Zn", "Zn", "Zn", "Zn", "Cu", "Cu", "Cu", "Cu", "Cu", "Cu", "Cu", "Cu", "Cu"], "positions_angstrom": [[-10.159, 2.156, 5.5], [-6.466, 2.156, 5.5], [-2.773, 2.156, 5.5], [-13.852, 2.156, 5.5], [-10.159, 6.636, 6.156], [-6.466, 6.636, 6.156], [-2.772, 6.636, 6.156], [-13.852, 6.636, 6.156], [-10.159, 4.346, 6.143], [-6.465, 4.346, 6.143], [-2.772, 4.346, 6.143], [-13.852, 4.346, 6.143], [-8.312, 0.926, 6.118], [-4.619, 0.926, 6.118], [-0.926, 0.926, 6.118], [-12.006, 0.926, 6.118], [-8.312, 3.131, 6.807], [-4.619, 3.131, 6.807], [-0.926, 3.131, 6.807], [-12.005, 3.131, 6.807], [-8.312, 5.539, 7.31], [-4.619, 5.539, 7.31], [-0.926, 5.539, 7.31], [-12.005, 5.539, 7.31], [-10.158, 1.484, 7.817], [-6.465, 1.484, 7.817], [-2.772, 1.484, 7.817], [-13.851, 1.484, 7.817], [-10.157, 3.96, 8.434], [-6.464, 3.96, 8.434], [-2.771, 3.96, 8.434], [-13.851, 3.96, 8.434], [-10.159, 6.26, 8.528], [-6.465, 6.26, 8.528], [-2.772, 6.26, 8.528], [-13.852, 6.26, 8.528], [-8.31, 2.696, 9.004], [-4.617, 2.696, 9.004], [-0.924, 2.696, 9.004], [-12.004, 2.696, 9.004], [-8.312, 0.438, 9.233], [-4.618, 0.438, 9.233], [-0.925, 0.438, 9.233], [-12.005, 0.438, 9.233], [-8.31, 4.945, 9.813], [-4.616, 4.945, 9.813], [-0.923, 4.945, 9.813], [-12.003, 4.945, 9.813], [-10.156, 1.986, 10.269], [-6.462, 2.033, 10.29], [-2.776, 2.001, 10.278], [-13.854, 2.03, 10.282], [-10.153, 6.516, 10.864], [-6.461, 6.553, 10.77], [-2.771, 6.524, 10.867], [-13.854, 6.558, 10.771], [-10.152, 4.23, 10.953], [-6.461, 4.263, 11.084], [-2.774, 4.24, 10.992], [-13.852, 4.268, 11.069], [-8.288, 0.737, 11.526], [-4.632, 0.744, 11.529], [-0.913, 0.742, 11.532], [-12.014, 0.74, 11.521], [-8.299, 3.017, 11.703], [-4.632, 3.019, 11.732], [-0.914, 3.024, 11.7], [-12.015, 3.023, 11.682], [-8.179, 5.532, 12.239], [-4.74, 5.535, 12.234], [-0.806, 5.528, 12.234], [-12.136, 5.537, 12.231], [-10.15, 1.4, 12.727], [-6.462, 1.351, 12.803], [-2.774, 1.397, 12.744], [-13.848, 1.353, 12.773], [-10.163, 3.819, 13.15], [-6.488, 3.787, 13.395], [-2.767, 3.788, 13.196], [-13.837, 3.82, 13.377], [-10.153, 6.13, 13.37], [-6.48, 6.01, 13.956], [-2.773, 6.111, 13.393], [-13.819, 6.057, 13.958], [-8.426, 2.591, 14.036], [-4.579, 2.596, 14.076], [-0.935, 2.606, 14.027], [-11.934, 2.614, 14.009], [-8.344, 0.326, 14.155], [-4.595, 0.329, 14.151], [-0.949, 0.328, 14.132], [-11.941, 0.346, 14.143], [-8.5, 4.858, 14.534], [-4.478, 4.849, 14.517], [-1.081, 4.858, 14.525], [-11.817, 4.878, 14.521], [-7.897, 3.684, 16.448], [-10.057, 6.146, 15.993], [-12.842, 3.69, 16.348], [-11.462, 8.411, 16.35], [-14.99, 6.14, 16.364], [-17.688, 3.789, 16.07], [-16.279, 8.369, 16.333], [-19.828, 6.13, 16.405], [-6.487, 8.369, 15.574], [-5.452, 3.583, 16.369], [-7.544, 6.189, 16.374], [-10.292, 3.584, 15.94], [-8.901, 8.393, 16.35], [-12.542, 6.197, 16.374], [-15.261, 3.578, 16.426], [-13.856, 8.512, 15.367], [-17.482, 6.303, 15.805], [-18.829, 8.467, 16.34], [-6.475, 4.918, 18.364], [-8.114, 7.281, 18.479], [-11.38, 4.916, 18.281], [-9.699, 9.632, 18.338], [-13.058, 7.309, 18.417], [-16.338, 4.925, 18.327], [-14.587, 9.523, 18.425], [-17.952, 7.197, 18.319], [-19.536, 9.553, 18.479], [-7.18, 9.525, 18.396], [-8.959, 5.0, 18.327], [-12.134, 9.59, 18.497], [-10.554, 7.238, 18.345], [-13.858, 4.939, 18.333], [-17.104, 9.581, 18.311], [-15.511, 7.244, 18.518], [-18.775, 4.871, 18.34], [-5.678, 7.276, 18.416], [-8.084, 3.756, 20.494], [-9.726, 6.088, 20.494], [-13.009, 3.756, 20.494], [-11.367, 8.42, 20.494], [-14.65, 6.088, 20.494], [-17.933, 3.756, 20.494], [-16.292, 8.42, 20.494], [-19.574, 6.088, 20.494], [-6.443, 8.42, 20.494], [-5.622, 3.756, 20.494], [-7.264, 6.088, 20.494], [-10.547, 3.756, 20.494], [-8.905, 8.42, 20.494], [-12.188, 6.088, 20.494], [-15.471, 3.756, 20.494], [-13.83, 8.42, 20.494], [-17.112, 6.088, 20.494], [-18.754, 8.42, 20.494], [-6.443, 4.922, 22.549], [-8.085, 7.254, 22.549], [-11.367, 4.922, 22.549], [-9.726, 9.586, 22.549], [-13.009, 7.254, 22.549], [-16.292, 4.922, 22.549], [-14.65, 9.586, 22.549], [-17.933, 7.254, 22.549], [-19.575, 9.586, 22.549], [-7.264, 9.586, 22.55], [-8.905, 4.922, 22.55], [-12.188, 9.586, 22.55], [-10.547, 7.254, 22.55], [-13.83, 4.922, 22.55], [-17.112, 9.586, 22.55], [-15.471, 7.254, 22.55], [-18.754, 4.922, 22.55], [-5.622, 7.254, 22.55]]}, "structure_relaxed_by_DFT": {"cell_angstrom": [[0.0, 6.997, 0.0], [-14.773, 0.0, 0.0], [0.0, 0.0, 28.049]], "elements": ["Ni", "Ni", "Ni", "Ni", "Ni", "Ni", "Ni", "Ni", "Si", "Si", "Si", "Si", "Si", "Si", "Si", "Si", "Ni", "Ni", "Ni", "Ni", "Ni", "Ni", "Ni", "Ni", "Ni", "Ni", "Ni", "Ni", "Ni", "Ni", "Ni", "Ni", "Si", "Si", "Si", "Si", "Si", "Si", "Si", "Si", "Ni", "Ni", "Ni", "Ni", "Ni", "Ni", "Ni", "Ni", "Ni", "Ni", "Ni", "Ni", "Ni", "Ni", "Ni", "Ni", "Si", "Si", "Si", "Si", "Si", "Si", "Si", "Si", "Ni", "Ni", "Ni", "Ni", "Ni", "Ni", "Ni", "Ni", "Ni", "Ni", "Ni", "Ni", "Ni", "Ni", "Ni", "Ni", "Si", "Si", "Si", "Si", "Si", "Si", "Si", "Si", "Ni", "Ni", "Ni", "Ni", "Ni", "Ni", "Ni", "Ni", "Zn", "Zn", "Zn", "Zn", "Zn", "Zn", "Zn", "Zn", "Zn", "Cu", "Cu", "Cu", "Cu", "Cu", "Cu", "Cu", "Cu", "Cu", "Zn", "Zn", "Zn", "Zn", "Zn", "Zn", "Zn", "Zn", "Zn", "Cu", "Cu", "Cu", "Cu", "Cu", "Cu", "Cu", "Cu", "Cu", "Zn", "Zn", "Zn", "Zn", "Zn", "Zn", "Zn", "Zn", "Zn", "Cu", "Cu", "Cu", "Cu", "Cu", "Cu", "Cu", "Cu", "Cu", "Zn", "Zn", "Zn", "Zn", "Zn", "Zn", "Zn", "Zn", "Zn", "Cu", "Cu", "Cu", "Cu", "Cu", "Cu", "Cu", "Cu", "Cu"], "positions_angstrom": [[-10.159, 2.156, 5.5], [-6.466, 2.156, 5.5], [-2.773, 2.156, 5.5], [-13.852, 2.156, 5.5], [-10.159, 6.636, 6.156], [-6.466, 6.636, 6.156], [-2.772, 6.636, 6.156], [-13.852, 6.636, 6.156], [-10.159, 4.346, 6.143], [-6.465, 4.346, 6.143], [-2.772, 4.346, 6.143], [-13.852, 4.346, 6.143], [-8.312, 0.926, 6.118], [-4.619, 0.926, 6.118], [-0.926, 0.926, 6.118], [-12.006, 0.926, 6.118], [-8.312, 3.131, 6.807], [-4.619, 3.131, 6.807], [-0.926, 3.131, 6.807], [-12.005, 3.131, 6.807], [-8.312, 5.539, 7.31], [-4.619, 5.539, 7.31], [-0.926, 5.539, 7.31], [-12.005, 5.539, 7.31], [-10.158, 1.484, 7.817], [-6.465, 1.484, 7.817], [-2.772, 1.484, 7.817], [-13.851, 1.484, 7.817], [-10.157, 3.96, 8.434], [-6.464, 3.96, 8.434], [-2.771, 3.96, 8.434], [-13.851, 3.96, 8.434], [-10.159, 6.26, 8.528], [-6.465, 6.26, 8.528], [-2.772, 6.26, 8.528], [-13.852, 6.26, 8.528], [-8.31, 2.696, 9.004], [-4.617, 2.696, 9.004], [-0.924, 2.696, 9.004], [-12.004, 2.696, 9.004], [-8.312, 0.438, 9.233], [-4.618, 0.438, 9.233], [-0.925, 0.438, 9.233], [-12.005, 0.438, 9.233], [-8.31, 4.945, 9.813], [-4.616, 4.945, 9.813], [-0.923, 4.945, 9.813], [-12.003, 4.945, 9.813], [-10.155, 2.056, 10.282], [-6.456, 2.096, 10.304], [-2.774, 2.072, 10.292], [-13.852, 2.091, 10.295], [-10.148, 6.554, 10.848], [-6.459, 6.584, 10.753], [-2.77, 6.558, 10.845], [-13.852, 6.586, 10.757], [-10.153, 4.287, 11.002], [-6.456, 4.319, 11.117], [-2.773, 4.297, 11.048], [-13.852, 4.321, 11.096], [-8.278, 0.794, 11.48], [-4.632, 0.801, 11.48], [-0.912, 0.795, 11.485], [-12.012, 0.796, 11.474], [-8.295, 3.063, 11.704], [-4.628, 3.064, 11.748], [-0.909, 3.065, 11.711], [-12.014, 3.068, 11.693], [-8.18, 5.605, 12.24], [-4.726, 5.615, 12.239], [-0.816, 5.6, 12.231], [-12.116, 5.609, 12.233], [-10.137, 1.392, 12.715], [-6.456, 1.334, 12.802], [-2.774, 1.382, 12.737], [-13.843, 1.334, 12.766], [-10.158, 3.82, 13.174], [-6.486, 3.822, 13.366], [-2.75, 3.786, 13.228], [-13.835, 3.859, 13.337], [-10.15, 6.126, 13.408], [-6.47, 6.032, 13.966], [-2.771, 6.1, 13.457], [-13.808, 6.085, 13.958], [-8.392, 2.596, 14.011], [-4.599, 2.606, 14.064], [-0.903, 2.613, 14.012], [-11.957, 2.631, 13.99], [-8.34, 0.341, 14.164], [-4.582, 0.347, 14.17], [-0.955, 0.344, 14.135], [-11.921, 0.375, 14.152], [-8.477, 4.855, 14.516], [-4.49, 4.849, 14.504], [-1.036, 4.866, 14.512], [-11.838, 4.879, 14.511], [-7.896, 3.672, 16.413], [-10.031, 6.154, 15.999], [-12.888, 3.7, 16.324], [-11.456, 8.448, 16.334], [-14.937, 6.154, 16.352], [-17.707, 3.79, 16.065], [-16.274, 8.358, 16.322], [-19.818, 6.137, 16.384], [-6.484, 8.359, 15.643], [-5.465, 3.588, 16.346], [-7.533, 6.18, 16.352], [-10.315, 3.65, 15.994], [-8.913, 8.407, 16.31], [-12.493, 6.215, 16.356], [-15.29, 3.565, 16.387], [-13.852, 8.501, 15.37], [-17.445, 6.264, 15.865], [-18.812, 8.478, 16.314], [-6.48, 4.92, 18.332], [-8.147, 7.279, 18.433], [-11.388, 4.904, 18.233], [-9.697, 9.619, 18.304], [-13.075, 7.305, 18.378], [-16.348, 4.932, 18.265], [-14.592, 9.528, 18.374], [-17.982, 7.197, 18.295], [-19.527, 9.552, 18.438], [-7.162, 9.5, 18.315], [-8.97, 4.988, 18.261], [-12.145, 9.59, 18.45], [-10.586, 7.23, 18.309], [-13.869, 4.943, 18.304], [-17.102, 9.58, 18.274], [-15.534, 7.253, 18.477], [-18.779, 4.864, 18.275], [-5.712, 7.293, 18.352], [-8.089, 3.758, 20.428], [-9.73, 6.09, 20.428], [-13.013, 3.758, 20.428], [-11.372, 8.422, 20.428], [-14.655, 6.09, 20.428], [-17.937, 3.758, 20.428], [-16.296, 8.422, 20.428], [-19.579, 6.09, 20.428], [-6.447, 8.422, 20.428], [-5.627, 3.758, 20.428], [-7.268, 6.09, 20.428], [-10.551, 3.758, 20.428], [-8.91, 8.422, 20.428], [-12.192, 6.09, 20.428], [-15.475, 3.758, 20.428], [-13.834, 8.422, 20.428], [-17.117, 6.09, 20.428], [-18.758, 8.422, 20.428], [-6.447, 4.924, 22.484], [-8.089, 7.256, 22.484], [-11.372, 4.924, 22.484], [-9.73, 9.588, 22.484], [-13.013, 7.256, 22.484], [-16.296, 4.924, 22.484], [-14.655, 9.588, 22.484], [-17.937, 7.256, 22.484], [-19.579, 9.588, 22.484], [-7.268, 9.588, 22.484], [-8.91, 4.924, 22.484], [-12.192, 9.588, 22.484], [-10.551, 7.256, 22.484], [-13.834, 4.924, 22.484], [-17.117, 9.588, 22.484], [-15.475, 7.256, 22.484], [-18.758, 4.924, 22.484], [-5.627, 7.256, 22.484]]}, "notes_on_the_results": {"warnings": ["The first layer has been pulled out of shape. For 1 of its 9 Cu, the nearest atom of the film's other layers is 3.26 Å away, against 2.50 Å as it was laid. Parting the film just behind that layer wasn't calculated."]}, "run_times": ["search of a film's placings with PET-MAD (168 atoms): 172 s on 16 vCPUs (AMD EPYC).", "r²SCAN+rVV10 relaxation of a slab, 5 runs (72 to 168 atoms): 133 to 851 s each on 16 vCPUs (AMD EPYC, Intel Xeon)."]}